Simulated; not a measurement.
{"formula": "BaBi2Nb2O9", "space_group": "I4/mmm", "property": "point defect", "of": {"defect": "O vacancy", "site": ["O", "4e", 0, 0, 0.3351]}, "method": {"name": "r²SCAN supercell at one k-point, searched from several starting structures in PBEsol, corrected for its size, and set against HSE06's band edges", "program": "VASP 6.6.1, with our DFT code for the band edges and the permittivity, and pydefect 0.10.1 for the correction", "known_error": "Seven anion vacancies' levels were 0.6 eV from measured ones on average; formation energies were 0.5 eV off for Schottky and Frenkel pairs, nearly all in halides, and a like calculation of neutral oxygen vacancies was 0.8 eV off."}, "notes": ["The remaining notes are on the crystal's structure and ground state.", "The gap in r²SCAN is typically 20 to 30% too narrow, by our tests."], "caution": "Some of these results are doubtful; see the notes after them.", "values": {"stable_charges": null, "transition_levels": null, "formation_energy_with_fermi_level_at_valence_band_top_eV": null, "formation_energy_with_fermi_level_in_mid_gap_eV": null}, "structure": {"cell": {"a": 3.943, "c": 24.663}, "sites": [["Ba", "2a", 0, 0, 0], ["Bi", "4e", 0, 0, 0.2012], ["Nb", "4e", 0, 0, 0.4105], ["O", "2b", 0, 0, 0.5], ["O", "4d", 0, 0.5, 0.25], ["O", "4e", 0, 0, 0.3351], ["O", "8g", 0, 0.5, 0.0822]], "relaxed_in": "r²SCAN", "starting_structure": "a calculated one from the Open Quantum Materials Database"}, "ground_state": {"method": "r²SCAN", "program": "our DFT code", "energy_above_hull_meV_per_atom": 21, "magnetic_order": "none"}, "notes_on_the_results": {"notes": ["By its imaginary polar vibration the perfect crystal would distort at 0 K, and these numbers are for the undistorted form.", "Charges from +2 to 0 were calculated, in a supercell of 126 atoms whose images lie 11.8 Å apart. There, at one mean-value k-point, away from Γ, VASP relaxed six defect structures with PBEsol, and then, with r²SCAN, the best at each charge that the defect held. A relaxation stops, often at its first step in the second functional, once it is predicted to gain under 4 meV more in the first or 8 meV in the second, and that gain is counted. One that runs out of steps may have up to 50 meV left. The size correction (after Kumagai and Oba) uses a static permittivity taken as 113 to over 200 by axis. In our DFT code's perturbation theory with r²SCAN a polar vibration is imaginary, at 79i cm⁻¹, so the crystal has no static permittivity of its own, and that vibration is taken as real and very soft. Of three sites it is on the one that is lowest at a charge of +2, by 0.62 and 0.75 eV in PBEsol. Its other charges were started only there, and on another site its levels may differ. Of the four sites that O has, only three were calculated.", "The band edges are HSE06's, by our DFT code, 2.8 eV apart. Aligned by the mean electrostatic potential, HSE06's valence-band top lies 0.72 eV below r²SCAN's, and its conduction-band bottom 0.30 eV above r²SCAN's, whose gap is 1.82 eV with the supercell's settings. These values leave out spin–orbit coupling, which hardly changes the ground state's gap. Unless it is said below, a deep level stays put while those edges move, so its depth changes by that edge's shift.", "The defect's levels aren't settled, since the perfect crystal itself gains by the distortion that the defect sets off.", "What follows is what came out all the same, and none of it is settled. Started from the distortion around one of the defect's states, the perfect supercell falls by 1.30 eV in PBEsol, and each state's energy may hold a gain of that kind. As the Fermi level rises through the gap, the defect's charge goes from +2 to +1, then 0. (+2/+1) is shallow: no deeper state of its electron was found, and a hydrogen-like model with a calculated band mass of 0.45 free-electron masses binds it by under 0.01 eV. (+1/0) is shallow: no deeper state of its electron was found, and a hydrogen-like model with a calculated band mass of 0.45 free-electron masses binds it by under 0.01 eV.", "At a charge of +2, its nearest Nb (at first 1.86 Å away) moves about 0.1 Å outwards.", "Formation energy, not settled: −1.82 eV with the Fermi level in mid-gap (−4.65 eV at the valence-band top and 1.01 eV at the conduction-band bottom), under the conditions of growth that favour the defect most, with a chemical potential, counted from the element at 0 K, of −2.17 eV for O, in equilibrium with elemental Bi, solid BaNb₂O₆ from the Materials Project, solid Ba₅Nb₄O₁₅ from the Materials Project and solid Bi₄Nb₂O₁₁ (structure by analogy). Under the conditions that favour it least, it costs 1.07 eV more. Where the energy is below zero, the defect would form until it had moved the Fermi level. These energies put the crystal 20 meV per atom above its competing phases of other formulas, which is within the functional's error, so it is taken as level with them, which narrows the chemical potentials' range or fixes them.", "No run was made at a negative charge, since the search stops where PBEsol shows no level of the defect's own for more electrons, so such a state isn't ruled out.", "The remaining notes are on the crystal's structure and ground state.", "The crystal lies 21 meV per atom above another structure of this formula, one from the Materials Project in space group Cmc2_1."]}, "run_times": {"this_property": ["Our DFT code, r²SCAN single point (14 atoms, 200 k-points): 17 s on 4 vCPUs (AMD EPYC).", "Our DFT code, HSE06 single point with band energies (14 atoms, 49 k-points, bands at 2 k-points): 41 s on 16 vCPUs (AMD EPYC).", "Our DFT code, r²SCAN single point with band energies (14 atoms, 144 k-points, bands at 4 k-points): 14 s on 4 vCPUs (AMD EPYC).", "Our DFT code, r²SCAN DFPT Γ-point phonons, permittivity and Born charges with their ground state (14 atoms, 100 k-points, further k-points of its own for the field's response): 42 s on 16 vCPUs (AMD EPYC).", "pydefect, finite-size charge corrections, 7 runs: 2 to 4 s each on 4 vCPUs, summing to 25 s.", "Its runs, timed or not, include those on the perfect crystal, and any on an element, but not those behind its hull of competing phases."]}}